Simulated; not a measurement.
{"formula": "Ba2GaTe4", "space_group": "P2_1/m", "property": "phonon spectrum", "method": {"name": "harmonic phonons by finite displacements in r²SCAN+rVV10", "program": "Our DFT code for the forces and phonopy 4.13 for the interpolation, with our own scripts for the force constants and sums", "known_error": "In our tests of r²SCAN, 11 of 136 crystals with a measured structure had an imaginary mode, and in 7 crystals whose lowest mode was at 20i to 73i cm⁻¹, VASP's lay within 9 cm⁻¹ of it."}, "notes": ["The force constants are from frozen waves at 8 distinct wavevectors, on a superlattice that is at least 13 Å across.", "The electrons are smeared by 0.15 eV, which weakens any anomaly that comes from the Fermi surface.", "The zone's boundary is listed only where a wave doubles the cell.", "In a metal an imaginary mode can depend on the functional: in our test on a compound without moments, one of about 70i cm⁻¹ in r²SCAN was a real 75 in PBEsol.", "The k-points can move a metal's low modes far: in our tests a denser mesh raised one by half in one metal, and made a large imaginary one real in another.", "The dispersion's lines are in the reciprocal axes of the conventional cell, and run from Γ up to the wave that doubles the primitive cell. A point with * is interpolated, which is least sure for the lowest branches, and can make a real mode imaginary.", "A negative frequency is an imaginary one.", "Wavevectors q are in the reciprocal axes of the conventional cell.", "The values leave out spin–orbit coupling."], "caution": "Some of these results are doubtful; see the notes after them.", "structure": {"cell": {"a": 8.066, "b": 6.749, "c": 9.806, "beta": 107.63}, "sites": [["Ba", "2e", 0.2249, 0.25, 0.4293], ["Ba", "2e", 0.2578, 0.25, 0.9419], ["Ga", "2e", 0.7548, 0.25, 0.8107], ["Te", "2e", 0.9009, 0.25, 0.0835], ["Te", "2e", 0.92, 0.25, 0.6212], ["Te", "4f", 0.4933, 0.5095, 0.7374]], "relaxed_in": "r²SCAN+rVV10", "starting_structure": "a calculated one from the Alexandria database"}, "values": {"has_imaginary_modes": true, "most_imaginary_frequency_cm-1": -111, "most_imaginary_at": "q = (0, 1/2, 1/2)", "highest_frequency_cm-1": 230, "optical_frequencies_at_gamma_cm-1": [37, 43, 45, 49, 52, 59, 60, 61, 66, 67, 68, 73, 75, 76, 80, 80, 84, 86, 86, 89, 91, 92, 94, 96, 100, 100, 104, 106, 107, 111, 119, 140, 140, 158, 158, 193, 211, 221, 222], "frequencies_at_zone_boundary_cm-1": {"q = (0, 1/2, 1/2)": [-111, -111, -52, -52, 43, 43, 48, 48, 54, 54, 55, 55, 66, 66, 68, 68, 73, 73, 78, 78, 84, 84, 90, 90, 92, 92, 93, 93, 97, 97, 100, 100, 107, 107, 136, 136, 137, 137, 205, 205, 224, 224], "q = (1/2, 1/2, 0)": [-110, -110, -54, -54, 43, 43, 46, 46, 55, 55, 59, 59, 63, 63, 69, 69, 74, 74, 75, 75, 84, 84, 88, 88, 96, 96, 96, 96, 98, 98, 102, 102, 104, 104, 136, 136, 138, 138, 207, 207, 222, 222], "q = (0, 1/2, 0)": [-110, -110, -45, -45, 39, 39, 41, 41, 50, 50, 61, 61, 67, 67, 69, 69, 74, 74, 76, 76, 81, 81, 88, 88, 93, 93, 94, 94, 97, 97, 104, 104, 106, 106, 135, 135, 139, 139, 206, 206, 222, 222], "q = (1/2, 1/2, 1/2)": [-109, -109, -51, -51, 41, 41, 49, 49, 54, 54, 58, 58, 59, 59, 69, 69, 76, 76, 80, 80, 84, 84, 88, 88, 89, 89, 94, 94, 99, 99, 101, 101, 106, 106, 135, 135, 137, 137, 206, 206, 223, 223], "q = (1/2, 0, 1/2)": [16, 28, 28, 36, 40, 44, 45, 46, 60, 60, 62, 62, 66, 67, 70, 79, 79, 80, 82, 83, 83, 86, 88, 89, 92, 95, 101, 102, 103, 104, 105, 105, 115, 116, 139, 140, 158, 158, 194, 197, 223, 228], "q = (0, 0, 1/2)": [25, 30, 32, 32, 41, 43, 51, 53, 54, 59, 61, 62, 63, 70, 72, 74, 74, 80, 81, 82, 84, 85, 85, 87, 95, 98, 99, 101, 101, 103, 104, 110, 114, 118, 139, 141, 158, 158, 194, 197, 222, 230], "q = (1/2, 0, 0)": [28, 35, 36, 36, 43, 43, 45, 48, 54, 59, 60, 61, 63, 65, 66, 72, 73, 80, 81, 85, 86, 89, 90, 91, 95, 96, 98, 99, 102, 105, 106, 106, 116, 122, 140, 141, 158, 159, 192, 207, 220, 223]}, "dispersion_cm-1": {"(ζ, 0, 0)": {"ζ = 0": [0, 0, 0, 37, 43, 45, 49, 52, 59, 60, 61, 66, 67, 68, 73, 75, 76, 80, 80, 84, 86, 86, 89, 91, 92, 94, 96, 100, 100, 104, 106, 107, 111, 119, 140, 140, 158, 158, 193, 211, 221, 222], "ζ = 1/4*": [17, 22, 25, 40, 41, 44, 48, 49, 54, 59, 61, 64, 65, 66, 70, 74, 78, 78, 83, 83, 86, 86, 89, 92, 94, 95, 98, 99, 101, 105, 105, 107, 115, 120, 140, 141, 158, 159, 192, 209, 221, 223], "ζ = 1/2": [28, 35, 36, 36, 43, 43, 45, 48, 54, 59, 60, 61, 63, 65, 66, 72, 73, 80, 81, 85, 86, 89, 90, 91, 95, 96, 98, 99, 102, 105, 106, 106, 116, 122, 140, 141, 158, 159, 192, 207, 220, 223]}, "(0, ζ, 0)": {"ζ = 0": [0, 0, 0, 37, 43, 45, 49, 52, 59, 60, 61, 66, 67, 68, 73, 75, 76, 80, 80, 84, 86, 86, 89, 91, 92, 94, 96, 100, 100, 104, 106, 107, 111, 119, 140, 140, 158, 158, 193, 211, 221, 222], "ζ = 1/4*": [-65, -61, 19, 21, 38, 43, 51, 52, 54, 56, 57, 57, 62, 66, 68, 72, 73, 74, 76, 79, 81, 87, 88, 90, 91, 93, 94, 97, 100, 101, 103, 103, 107, 108, 133, 134, 148, 150, 198, 211, 222, 222], "ζ = 1/2": [-110, -110, -45, -45, 39, 39, 41, 41, 50, 50, 61, 61, 67, 67, 69, 69, 74, 74, 76, 76, 81, 81, 88, 88, 93, 93, 94, 94, 97, 97, 104, 104, 106, 106, 135, 135, 139, 139, 206, 206, 222, 222]}, "(0, 0, ζ)": {"ζ = 0": [0, 0, 0, 37, 43, 45, 49, 52, 59, 60, 61, 66, 67, 68, 73, 75, 76, 80, 80, 84, 86, 86, 89, 91, 92, 94, 96, 100, 100, 104, 106, 107, 111, 119, 140, 140, 158, 158, 193, 211, 221, 222], "ζ = 1/4*": [15, 16, 25, 39, 41, 43, 46, 51, 59, 60, 60, 64, 65, 69, 73, 75, 77, 78, 79, 84, 84, 86, 87, 88, 93, 96, 98, 100, 101, 103, 106, 109, 113, 119, 140, 140, 158, 158, 192, 205, 221, 227], "ζ = 1/2": [25, 30, 32, 32, 41, 43, 51, 53, 54, 59, 61, 62, 63, 70, 72, 74, 74, 80, 81, 82, 84, 85, 85, 87, 95, 98, 99, 101, 101, 103, 104, 110, 114, 118, 139, 141, 158, 158, 194, 197, 222, 230]}}, "density_of_states": {"bin_width_cm-1": 20, "percent_of_modes": [1, 5, 15, 20, 23, 12, 5, 4, 0, 1, 3, 5], "percent_imaginary": 5.4}, "mean_frequency_cm-1": null, "zero_point_energy_meV_per_atom": null, "vibrational_entropy_J_per_K_mol_atoms": null, "isochoric_heat_capacity_J_per_K_mol_atoms": null}, "ground_state": {"method": "r²SCAN+rVV10", "program": "our DFT code", "energy_above_hull_meV_per_atom": 20, "magnetic_order": "none"}, "notes_on_the_results": {"notes": ["The imaginary modes weren't calculated again with more k-points, although too few can make one where the bands are steep.", "There are imaginary modes at 4 of the 8 wavevectors that were calculated. The lowest calculated mode is 111i cm⁻¹ at q = (0, 1/2, 1/2). It has 97% of its kinetic energy on Te, and moves the atoms mostly along b. Te moves furthest. So the crystal, as calculated, would distort at 0 K, unless zero-point motion prevents it. Heat can make such a structure stable, which harmonic phonons can't show.", "The sums over the modes don't count as values, since they need every mode to be real. With every imaginary mode, which is 5.4% of all, taken as a real one of the same size, the sums over the zone give a mean frequency of 94 cm⁻¹, a zero-point energy of 17.4 meV per atom, and at 298 K an entropy of 48.3 and a heat capacity of 24.4 J/(K·mol of atoms). The lowest gap in the spectrum runs from 122 to 132 cm⁻¹."]}, "run_times": {"this_property": ["Our DFT code, r²SCAN+rVV10 single point, 110 runs: from 14 s (14 atoms, 96 k-points) to 2.4 min (28 atoms, 48 k-points) on 16 vCPUs, summing to 1.9 h.", "phonopy, phonon spectrum and thermal properties from given force constants (14 atoms): 2 s on 4 vCPUs (AMD EPYC).", "phonopy, phonon density of states from given force constants (14 atoms): 2 s on 4 vCPUs (AMD EPYC).", "phonopy, phonon dispersion from given force constants (14 atoms): 2 s on 4 vCPUs (AMD EPYC).", "Together these used 30 vCPU-hours."]}}